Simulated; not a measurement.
{"formula": "Na4CeNp3Te8", "space_group": "R-3m", "property": "Mössbauer parameters", "of": {"nucleus": "237Np"}, "method": {"name": "r²SCAN+rVV10", "program": "dft", "known_error": "In our tests its isomer shifts missed 6 measured ones by 6 mm/s on average, of a range of 92."}, "notes": ["The parameters are for atoms at rest. They are calculated with harder PAW data than usual. Velocities are for the γ ray of 59.54 keV. The coupling is eQVzz, for the ground level's tabulated quadrupole moment Q of +3886 mb (Stone, IAEA, INDC(NDS)-0833, 2021).", "The isomer shift is against NpAl₂, from the density at the nucleus by a straight line that is fitted to the measured shifts of 6 sites. So few sites, of which only one is in a metal, make the known error itself unsure. The one of Np(VI) was missed by 16 mm/s when it was left out of the fit. We haven't compared this nucleus's calculated couplings with measured ones.", "Spin–orbit coupling is left out, which can move the gradients at and beside Ce, Np and Te. In our tests it moved some heavy elements' by next to nothing, and Bi's in Bi₂Se₃ by over half.", "The gradients are those of the magnetic state, whose order, uneven filling of the orbitals or slight distortion can give a site a gradient or an asymmetry that the structure's symmetry forbids.", "The remaining notes are on the crystal's structure and ground state.", "r²SCAN leaves the 4f electron of trivalent Ce at the Fermi level, which can make an insulator a metal. A partly filled 4f shell has several states in r²SCAN, and a calculation can end in one that is up to 0.1 eV per atom above the lowest.", "A partly filled 5f shell has several states in r²SCAN, and a calculation can end in one that is up to 0.1 eV per atom above the lowest, with another gap and another ranking of the magnetic orders.", "The ground state's moments on neptunium are the spins alone, without the orbital moments that spin–orbit coupling brings. The real moments on neptunium, and their order, may be quite different, or they may vanish.", "Spin–orbit coupling, which is left out, splits the 5f bands of neptunium, and may change the band gap markedly.", "Beside the open 4f shell of trivalent Ce, Eu or Yb, the gap in r²SCAN+rVV10 usually opens at the 4f levels, and was 4 to 8 times too narrow in our tests on five oxides.", "r²SCAN+rVV10 can choose the wrong magnetic order, or give one to a crystal that really has none."], "caution": "The crystal's structure or ground state is in some doubt; see the notes after the results.", "values": {"sites": {"Np": {"isomer_shift_mm_per_s": 24, "quadrupole_coupling_mm_per_s": null}}}, "structure": {"cell": {"a": 9.05, "c": 22.244}, "sites": [["Na", "3a", 0, 0, 0], ["Na", "9e", 0.5, 0, 0], ["Ce", "3b", 0, 0, 0.5], ["Np", "9d", 0.5, 0, 0.5], ["Te", "6c", 0, 0, 0.247], ["Te", "18h", 0.1657, 0.8343, 0.0858]], "relaxed_in": "r²SCAN+rVV10", "starting_structure": "a calculated one from the Alexandria database"}, "ground_state": {"method": "r²SCAN+rVV10", "program": "dft", "energy_above_hull_meV_per_atom": 8, "magnetic_order": "ferromagnetic", "kind_of_order_is_decided_in_this_method": false}, "notes_on_the_results": {"notes": ["At Np the calculation gives a quadrupole coupling eQVzz of −6.49 mm/s, from Vzz = −3.32 at 50° to its shortest bond (to Te) and η = 0.56, with Vzz in 10²¹ V/m².", "No quadrupole coupling is given as a value, since the f shell may be partly filled, and this calculation can't be relied on for which of its orbitals are filled.", "No hyperfine field is given, since at Np it usually comes mostly from the 5f electrons' orbital moment, which needs spin–orbit coupling.", "The remaining notes are on the crystal's structure and ground state.", "The magnetic order is undecided, since the runs disagree on how the lowest states rank.", "The magnetic order is in doubt, since the runs that ranked the orders may have filled the orbitals differently.", "An earlier run with moments ended about 18 meV per atom below the ground state that is given, in a state of the electrons that the final runs didn't find again. So the crystal's energy is probably too high by about that, and the differences between its magnetic orders are in doubt."]}, "run_times": {"this_property": ["r²SCAN+rVV10 single point with electric field gradients, with its SCF unconverged, 2 runs (16 atoms, 4×4×4 k-mesh, spin-polarised, 800 eV cutoff): 12 to 24 min each on 16 vCPUs (Intel Xeon).", "r²SCAN+rVV10 single point with electric field gradients (16 atoms, 4×4×4 k-mesh, spin-polarised, 800 eV cutoff): 32 min on 16 vCPUs (Intel Xeon).", "Together these used 18 vCPU-hours."]}}